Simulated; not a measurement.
{"step": "Mo(N(CH3)2)2(NH)* → Mo(HN(CH3)2)(N(CH3)2)N*", "face": "β-Mo₂N(001)", "about": "Part of a network of reactions for the thermal atomic layer deposition of Mo2N on itself. The slab was cut from the crystal at rev-vdW-DF2's lattice (a = 4.244, c = 7.987 Å), and is 10.3 Å thick, with its lowest 67% of atoms held and Mo and N outermost. In rev-vdW-DF2 it had the lowest surface energy of 12 endings with the film's own formula, of 8 low-index faces that aren't polar, each in its smallest cell. In rev-vdW-DF2's tests of this slab with Cl, CO and an adatom, a finer k-mesh than the energies' moved an energy of adsorption by up to 0.03 eV (1.3%), a wider cell (where the site was the same) by 0.01 eV (0.4%), and more held layers by 0.01 eV (0.6%), where the percentages are of those energies' mean size. In rev-vdW-DF2 3.5% of the bulk crystal's phonon modes are imaginary, down to 125i cm⁻¹, so it may distort, though this slab didn't. By that functional's static energies this ending would take up more N wherever the film is stable, so a lone fragment here binds to a face that would probably be partly covered. Vibrations are taken on a rigid slab, so by the reduced mass the stretch of a bond to one of its N, other than H's, can be a quarter or more too low. The film is taken to be this form of the crystal, though it may grow in another, or be amorphous.", "method": "Plane-wave PAW DFT in our DFT code. rev-vdW-DF2 made the structures and vibrations, from starts that learned potentials proposed, and r²SCAN+rVV10, optB88-vdW and RPBE are single points on those structures. optB88-vdW is close kin to rev-vdW-DF2, so their agreement shows little, and RPBE has no dispersion, so it binds large fragments too weakly. A star marks what is adsorbed. Each fragment is alone in its cell on a clean face, where a film that grows is crowded and rough. Energies are electronic, with no zero-point energy unless they say so. The slab is Mo72N36, with its lowest 72 atoms held, in a cell of 1.08 nm² by 30 Å, with a dipole correction. Its k-mesh is 2×2 shifted for structures and 3×3 shifted for energies, which are extrapolated from a Gaussian smearing of 0.2 eV. Each energy had a search for lower electronic states. rev-vdW-DF2's also tested for a magnet, and the other methods have spin only where it found one. Wavenumbers are with the slab held still, so by the reduced mass the stretch of a bond to one of its atoms is too low, by up to about half where that atom is much the lighter. Reactants and products are each at their lowest found, and apart, from runs that aren't among those timed here. Atoms count as bonded within 1.22 times the sum of their covalent radii plus 0.1 Å, and hollows of different stacking aren't told apart.", "search": "The learned potential PET-MAD began 18 scans and 40 guesses with the bonds half made, and refined the lowest, which it also tried at 24 other places. Another learned potential climbed from 32 copies of the lowest tops. DFT tried 3 of the lowest paths, and a lower one may exist. Moves between sites and conformers are taken to be faster than the step. One calculator jumped between all these structures, which is the likely cause of any warning on its trajectory's energy.", "known_errors": ["Against 15 barriers of small molecules on Ru, Rh, Ir and NiAl, derived from measurements (three are those of functionals that match molecular beams, one of them RPBE), the mean absolute error was 0.41 eV (46% of the mean size) in rev-vdW-DF2, 0.50 (55%) in r²SCAN+rVV10, 0.35 (39%) in optB88-vdW and 0.16 (18%) in RPBE. On average rev-vdW-DF2 put the 7 from the gas 0.56 eV (77%) too low, the 5 splittings on the surface 0.29 eV (31%) too low and the 3 recombinations 0.28 eV (22%) too high. In rev-vdW-DF2, 29 differences between them of over 0.2 eV (0.87 on average) were 58% off, and 86% had the right sign. So rev-vdW-DF2 missed our pass mark (0.2 eV and 25%, with differences under 50% off and 85% right in sign). RPBE met it. Trends between faces are barely tested. No measured case had a halogen, a precursor or a large ligand, or was on Mo or a silicide.", "In all 26 whole reactions that were checked against tabulated enthalpies (of metal halides, carbonyls and RuO₄), all four methods put the way from the gaseous precursor to the film too far uphill, by a mean 1.6 to 1.9 eV a molecule (47% to 57% of the mean size). Their spread doesn't show this error, and how it's shared among the steps is unknown.", "A random 162 steps were searched again on PET-MAD alone, about three times as hard and from another seed. In rev-vdW-DF2 its top was over 0.1 eV lower (about 14% of a typical barrier) in 24, and that much higher in 11. Only 10 of the lower ones were converged saddles that lead to the products, and those were at most 0.5 eV lower.", "As a test of the program alone, VASP made r²SCAN+rVV10 single points on the same structures for 1099 steps of smaller fragments without spin. Its barriers differed from our DFT code's by a mean 0.004 eV (0.6% of their mean size), and by at most 0.03."], "outcome": "The top is a saddle that was converged on DFT's forces, with a negative curvature along its mode. DFT relaxations from its two sides gave the structures before and after it. Those could stop at 0.05 eV/Å, so either may be a shelf and no true minimum.", "top_above_the_reactants_eV": {"rev-vdW-DF2": 1.51, "r²SCAN+rVV10": 1.68, "optB88-vdW": 1.51, "RPBE": 0.92, "range": "0.76 eV, 54% of their mean size (0.17 eV without RPBE)"}, "reaction_energy_eV": {"rev-vdW-DF2": 0.37, "r²SCAN+rVV10": 0.48, "optB88-vdW": 0.39, "RPBE": -0.01, "range": "0.49 eV, 157% of their mean size (0.11 eV without RPBE)", "signs": "too near zero to tell"}, "rates": {"about": "By transition-state theory, at kT/h over the highest in free energy of the top and the two sides, with no tunnelling, diffusion or count of equivalent paths. Where two fragments meet, a constant is per site, and is to be multiplied by both coverages. The adsorbate's atoms vibrate harmonically on a rigid slab, with imaginary modes and those under 50 cm⁻¹ raised to that, which understates the entropy of what is loosely bound.", "°C": [200, 300, 400], "forward": {"rev-vdW-DF2_zero_point_change_to_the_top_eV": -0.14, "rev-vdW-DF2_prefactor_over_the_top_at_300_°C_per_s": "1.9e+14", "log10_rate_constant_per_s": {"rev-vdW-DF2": [-0.5, 2.2, 4.1], "r²SCAN+rVV10": [-2.3, 0.7, 2.8], "optB88-vdW": [-0.5, 2.2, 4.1], "RPBE": [5.8, 7.4, 8.5], "range": [8.1, 6.7, 5.7], "range_without_RPBE": [1.8, 1.5, 1.3]}}, "backward": {"rev-vdW-DF2_zero_point_change_to_the_top_eV": -0.2, "rev-vdW-DF2_prefactor_over_the_top_at_300_°C_per_s": "1.9e+13", "log10_rate_constant_per_s": {"rev-vdW-DF2": [3.2, 5.1, 6.4], "r²SCAN+rVV10": [2.6, 4.5, 5.9], "optB88-vdW": [3.4, 5.2, 6.5], "RPBE": [5.5, 6.9, 7.9], "range": [2.9, 2.4, 2.0], "range_without_RPBE": [0.8, 0.7, 0.6]}}}, "in_rev-vdW-DF2": {"apart": {"Mo(N(CH3)2)2(NH)*": "Mo to 4 Mo and 1 N; N to 1 Mo (×2); N to 2 Mo", "Mo(HN(CH3)2)(N(CH3)2)N*": "Mo to 4 Mo; N to 1 Mo; N to 2 Mo"}, "along_the_path": {"before": {"eV_against_the_top_on_the_structures_mesh": -1.29, "parting_N20–H21_Å": 1.03, "forming_N15–H21_Å": 3.61, "bonded": "Mo to 3 Mo; N to 1 Mo (×2)"}, "top": {"eV_against_the_top_on_the_structures_mesh": 0.0, "parting_N20–H21_Å": 1.2, "forming_N15–H21_Å": 1.44, "bonded": "Mo to 4 Mo; N to 1 Mo (×2)"}, "after": {"eV_against_the_top_on_the_structures_mesh": -0.91, "parting_N20–H21_Å": 2.77, "forming_N15–H21_Å": 1.03, "bonded": "Mo to 4 Mo; N to 1 Mo (×2)"}}, "at_the_top": {"bonds_to_the_slab_Å": {"Mo1–Mo(s)": [2.51, 2.72, 2.76, 2.95], "N6–Mo(s)": [2.19], "N20–Mo(s)": [1.93]}, "own_bonds_Å": {"Mo1–N6": 2.19, "C2–N6": 1.47, "N6–C7": 1.47, "Mo1–N15": 2.18, "C11–N15": 1.45, "N15–C16": 1.46, "Mo1–N20": 1.94, "Mo1–H21": 2.13, "N20–H21": 1.2}, "bader_charge_e": -0.7, "bader_charges_e": {"Mo1": 0.99, "C2": 0.3, "N6": -1.11, "C7": 0.32, "C11": 0.35, "N15": -1.09, "C16": 0.34, "N20": -1.18}, "work_function_eV": {"clean": 4.15, "with_it": 3.84}, "d_band_centre_of_the_bonded_atoms_when_clean_eV": -0.3, "largest_move_of_a_slab_atom_Å": 0.18, "wavenumbers_cm-1": "1249i 48 72 82 95 103 139 149 163 168 204 216 225 240 254 258 273 295 308 327 427 454 515 571 687 900 926 1013 1034 1042 1051 1106 1108 1109 1119 1193 1210 1213 1367 1384 1390 1407 1413 1418 1420 1429 1431 1438 1446 1458 1609 2791 2810 2848 2856 2882 2889 2927 2940 2976 2981 3012 3017", "structure_Å": "Mo1 0.00 0.00 1.59; C2 -2.57 1.32 2.66; H3 -2.46 1.30 3.76; H4 -2.89 0.33 2.32; H5 -3.37 2.05 2.41; N6 -1.30 1.71 2.02; C7 -0.80 2.92 2.69; H8 0.23 3.14 2.38; H9 -0.82 2.79 3.78; H10 -1.43 3.80 2.45; C11 0.30 0.29 4.73; H12 1.03 1.03 4.38; H13 -0.60 0.83 5.09; H14 0.73 -0.23 5.61; N15 -0.01 -0.66 3.67; C16 -0.94 -1.69 4.10; H17 -0.58 -2.21 5.01; H18 -1.95 -1.29 4.33; H19 -1.05 -2.45 3.30; N20 1.52 -1.18 1.82; H21 1.12 -1.19 2.95; Mo(s) -1.21 -1.24 -0.22; Mo(s) 1.63 1.62 -0.26; Mo(s) -1.26 1.71 -0.17; Mo(s) 1.72 -1.26 -0.09"}}, "run_times": ["a search for a fragment's poses with the learned potential PET-MAD (129 atoms): 1,363 s on 16 vCPUs (Intel Xeon).", "a search for a step's saddles with the learned potential PET-MAD (129 atoms): 677 s on 16 vCPUs (AMD EPYC).", "rev-vdW-DF2 search for a saddle and its ends in our DFT code, with the learned potential PET-MAD choosing the steps, 2 runs (129 atoms): 1,069 to 2,406 s each on 16 vCPUs (AMD EPYC).", "rev-vdW-DF2 relaxation of a slab in our DFT code (108 atoms): 56 s on 16 vCPUs (AMD EPYC).", "rev-vdW-DF2 single point on a slab in our DFT code, with a search for lower electronic states, 3 runs (108 to 129 atoms): 44 to 874 s each on 16 vCPUs (AMD EPYC, Intel Xeon).", "r²SCAN+rVV10 single point on a slab in our DFT code, with a search for lower electronic states, 2 runs (108 to 129 atoms): 206 to 264 s each on 16 vCPUs (AMD EPYC).", "optB88-vdW single point on a slab in our DFT code, with a search for lower electronic states, 2 runs (108 to 129 atoms): 107 to 131 s each on 16 vCPUs (AMD EPYC, Intel Xeon).", "RPBE single point on a slab in our DFT code, with a search for lower electronic states, 2 runs (108 to 129 atoms): 61 to 100 s each on 16 vCPUs (AMD EPYC).", "searches for saddles and their ends with a learned potential, and not DFT (129 atoms): 20 s on one shared H100.", "rev-vdW-DF2 force constants of an adsorbate by finite differences in our DFT code, 4 runs (129 atoms): 824 to 1,429 s each on 16 vCPUs (AMD EPYC, Intel Xeon)."]}